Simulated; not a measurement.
{"formula": "BaGaSnH", "space_group": "P3m1", "property": "elastic stiffness", "method": {"name": "r²SCAN, from the stresses under strains of about 1% with the atoms relaxed, at 0 K", "program": "dft", "known_error": "In our tests of r²SCAN on semiconductors and insulators without moments, the bulk modulus was typically 6% from the measured one (167 crystals), and the shear modulus 4%, mostly too high (57)."}, "notes": ["The constants are the independent ones, in Voigt's notation, with x along a and y in the plane of a and b.", "The first three moduli are a polycrystal's, as Hill's means of Reuss's and Voigt's bounds, and they give the sound speeds and the Debye temperature. The hydrostatic bulk modulus is a single crystal's, in the limit of zero pressure. The minimum conductivity is Cahill's estimate of what vibrations alone would carry in the same solid fully disordered, at high temperature, and isn't the crystal's.", "An elastically stable crystal can still have unstable vibrations.", "The values leave out spin–orbit coupling.", "The remaining notes are on the crystal's structure and ground state.", "With spin–orbit coupling a gap in r²SCAN is usually too narrow, so it needn't be nearer the real one than the gap without."], "structure": {"cell": {"a": 4.561, "c": 5.387}, "sites": [["Ba", "1a", 0, 0, 0], ["Ga", "1b", "1/3", "2/3", 0.4172], ["Sn", "1c", "2/3", "1/3", 0.5419], ["H", "1b", "1/3", "2/3", 0.0985]], "relaxed_in": "r²SCAN", "starting_structure": "a calculated one from the Materials Project"}, "values": {"bulk_modulus_GPa": 41.6, "shear_modulus_GPa": 32.5, "young_modulus_GPa": 77.4, "poisson_ratio": 0.19, "elastically_stable": true, "elastic_constants_GPa": {"C11": 107, "C12": 21.4, "C13": 20.3, "C33": 55.0, "C44": 32.6, "C14": -14.1}, "density_g_per_cm3": 5.59, "hydrostatic_bulk_modulus_GPa": 39.7, "bulk_modulus_bounds_GPa": [39.7, 43.6], "shear_modulus_bounds_GPa": [29.6, 35.3], "universal_anisotropy_index": 1.1, "bulk_over_shear_modulus": 1.28, "young_moduli_along_x_y_z_GPa": [88.8, 88.8, 48.6], "linear_compressibilities_along_x_y_z_per_TPa": [5.58, 5.58, 14.1], "longitudinal_sound_speed_km_per_s": 3.9, "transverse_sound_speed_km_per_s": 2.41, "mean_sound_speed_km_per_s": 2.66, "debye_temperature_K": 273, "minimum_lattice_thermal_conductivity_W_per_m_K": 0.58}, "ground_state": {"method": "r²SCAN", "program": "dft", "energy_above_hull_meV_per_atom": 0, "magnetic_order": "none"}, "notes_on_the_results": {"notes": ["The remaining notes are on the crystal's structure and ground state.", "At its size, the gap in r²SCAN is typically 20 to 40% too narrow, by our tests, and can be under half the real one."]}, "run_times": {"this_property": ["r²SCAN relaxation in a fixed cell for the elastic constants, 4 runs (4 atoms, 486 k-points): from 13 s (4 steps) to 16 s (3 steps) on 16 vCPUs (AMD EPYC), summing to 58 s."]}}